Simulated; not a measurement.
{"formula": "NaTl3W2O8", "space_group": "P-3m1", "property": "effective masses", "method": {"name": "r²SCAN without spin–orbit coupling or phonons, as the bare bands' conductivity masses, averaged over each edge's carriers at 300 K", "program": "The DFT code and BoltzTraP2 26.3.1", "known_error": "Without spin–orbit coupling, masses in compounds of Tl, Pb, Bi, Po or At can be far off, and in our tests on two lead chalcogenides were about four times the measured ones or more."}, "notes": ["A carrier's mass is the harmonic mean over directions.", "The distance to the next band is the least at one k-point, among the states within 0.1 eV of the edge.", "Spin–orbit coupling on its heavy atoms can change the masses markedly.", "The remaining notes are on the crystal's structure and ground state.", "In a wide-gap oxide of Ti, V, Nb, Ta, Mo or W, the gap in r²SCAN is typically 0 to 15% below the measured edge of absorption, by our tests.", "With spin–orbit coupling a gap in r²SCAN is usually too narrow, so it needn't be nearer the real one than the gap without."], "structure": {"cell": {"a": 6.105, "c": 7.78}, "sites": [["Na", "1a", 0, 0, 0], ["Tl", "1b", 0, 0, 0.5], ["Tl", "2d", "1/3", "2/3", 0.1656], ["W", "2d", "1/3", "2/3", 0.7135], ["O", "2d", "1/3", "2/3", 0.4849], ["O", "6i", 0.1749, 0.8251, 0.7922]], "relaxed_in": "r²SCAN", "starting_structure": "a calculated one from the Alexandria database"}, "values": {"electron_mass_mₑ": 0.73, "electron_masses_by_direction_mₑ": {"in the ab plane": 0.94, "along c": 0.5}, "electron_density_of_states_mass_mₑ": 1.7, "effective_density_of_conduction_states_at_300_K_per_cm3": 5.5e+19, "conduction_bottom_at": "L", "distance_to_the_next_conduction_band_eV": 0.58, "hole_mass_mₑ": 1.1, "hole_masses_by_direction_mₑ": {"in the ab plane": 2.0, "along c": 0.61}, "hole_density_of_states_mass_mₑ": 1.3, "effective_density_of_valence_states_at_300_K_per_cm3": 3.6e+19, "valence_top_at": "Γ", "distance_to_the_next_valence_band_eV": 0.82}, "ground_state": {"method": "r²SCAN", "program": "dft", "energy_above_hull_meV_per_atom": 1, "magnetic_order": "none"}, "run_times": {"this_property": ["r²SCAN single point with band energies (14 atoms, 36 k-points, bands at 38 k-points): 7 s on 4 vCPUs (AMD EPYC).", "r²SCAN single point with band energies, 4 runs (14 atoms, 36 k-points): from 7 s (bands at 208 k-points) to 19 s (bands at 251 k-points) on 16 vCPUs, summing to 52 s.", "BoltzTraP2, band interpolation and Boltzmann transport (14 atoms, 4 bands, 457 irreducible k-points): 4 s on 4 vCPUs (Intel Xeon).", "Together these used 15 vCPU-minutes."]}}